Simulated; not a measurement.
{"formula": "Na3La2CeTe6", "space_group": "C2/m", "property": "band gap", "method": {"name": "HSE06, without phonons or spin–orbit coupling", "program": "dft", "known_error": "We have no test on such magnets, and in our tests on 44 magnetic insulators of 3d metals HSE06 missed the measured gap by 0.7 eV on average."}, "notes": ["Whether the gap is direct is judged in the zone of the magnetic cell, which is twice as large as the crystal's primitive cell and folds its bands.", "Spin–orbit coupling, which is left out, splits a partly filled f shell, and may change this gap markedly.", "The remaining notes are on the crystal's structure and ground state.", "r²SCAN leaves the 4f electron of trivalent Ce at the Fermi level, which can make an insulator a metal. A partly filled 4f shell has several states in r²SCAN, and a calculation can end in one that is up to 0.1 eV per atom above the lowest.", "r²SCAN+rVV10 can choose the wrong magnetic order, or give one to a crystal that really has none."], "caution": "The crystal's structure or ground state is in some doubt; see the notes after the results.", "structure": {"cell": {"a": 7.974, "b": 13.811, "c": 7.856, "beta": 109.78}, "sites": [["Na", "2a", 0, 0, 0], ["Na", "4g", 0, 0.333, 0], ["La", "4h", 0, 0.1666, 0.5], ["Ce", "2d", 0, 0.5, 0.5], ["Te", "4i", 0.2506, 0, 0.745], ["Te", "8j", 0.2472, 0.3345, 0.7452]], "relaxed_in": "r²SCAN+rVV10", "starting_structure": "a calculated one from the Alexandria database"}, "values": {"band_gap_eV": 2.05, "gap_type": "indirect", "least_direct_gap_eV": 2.25, "band_gap_with_spin_orbit_eV": null}, "ground_state": {"method": "r²SCAN+rVV10", "program": "dft", "energy_above_hull_meV_per_atom": 0, "band_gap_eV": 1.03, "band_gap_with_spin_orbit_eV": 0.97, "magnetic_order": "antiferromagnetic", "kind_of_order_is_decided_in_this_method": false}, "notes_on_the_results": {"notes": ["HSE06 with spin–orbit coupling isn't set up here for magnets. The change that the coupling makes in r²SCAN+rVV10 would leave a gap of 1.99 eV, but what it does to this partly filled shell there needn't hold in HSE06.", "The remaining notes are on the crystal's structure and ground state.", "The magnetic order is undecided, since the lowest states are too close to rank with confidence. The spins lie 7.9 Å or more apart and hardly couple, so they would be paramagnetic at all but the lowest temperatures."]}, "run_times": {"this_property": ["HSE06 single point with band energies (24 atoms, 12 k-points, bands at 8 k-points, spin-polarised): 39 min on 32 vCPUs (Intel Xeon)."]}}